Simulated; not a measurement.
{"formula": "ScInSnF6", "space_group": "P3m1", "property": "piezoelectric response", "method": {"name": "r²SCAN+rVV10, from the Berry phases and stresses of strained cells, the Born charges and the vibrations at Γ, at 0 K, with the response to a field in r²SCAN", "program": "dft", "known_error": "In our tests of r²SCAN on three crystals like wurtzite, d₃₃ was 2 to 20% from the measured one, and a soft crystal's coefficients, or those whose electrons' and atoms' parts largely cancel, can be much further off."}, "notes": ["The coefficients are the independent ones of one domain, in Voigt's notation, with x along a and y in the plane of a and b. e is for a held strain, and d for a free crystal. Both change sign in the inverted crystal.", "The values leave out spin–orbit coupling.", "The remaining notes are on the crystal's structure and ground state.", "The gap of a halide in r²SCAN+rVV10 is typically 25 to 35% too narrow, by our tests.", "With spin–orbit coupling a gap in r²SCAN+rVV10 is usually too narrow, so it needn't be nearer the real one than the gap without."], "caution": "Some of these results are doubtful; see the notes after them.", "structure": {"cell": {"a": 5.982, "c": 4.807}, "sites": [["Sc", "1a", 0, 0, 0], ["In", "1b", "1/3", "2/3", 0.4443], ["Sn", "1c", "2/3", "1/3", 0.9313], ["F", "3d", 0.1602, 0.8398, 0.7777], ["F", "3d", 0.8257, 0.1743, 0.2154]], "relaxed_in": "r²SCAN+rVV10", "starting_structure": "a calculated one from the Alexandria database"}, "values": {"largest_longitudinal_e_C_per_m2": null, "largest_longitudinal_d_pC_per_N": null, "largest_shear_d_pC_per_N": null, "size_of_hydrostatic_d_pC_per_N": null, "largest_longitudinal_g_mV_m_per_N": null, "largest_thickness_coupling_k2_percent": null, "largest_shear_thickness_coupling_k2_percent": null, "largest_clamped_film_e31f_C_per_m2": null, "largest_harvesting_figure_GPa": null, "e_C_per_m2": null, "d_pC_per_N": null}, "ground_state": {"method": "r²SCAN+rVV10", "program": "dft", "energy_above_hull_meV_per_atom": 104, "magnetic_order": "none"}, "notes_on_the_results": {"notes": ["The numbers that follow are only as calculated, and are too unsure to count as results. A small error in the forces would change the coefficients e by more than a quarter, mostly through the vibration at 39 cm⁻¹. That vibration's kinetic energy is 71% F and 28% Sn.", "Piezoelectric stress coefficients, with x along a and y in the plane of a and b: e₁₅ = 0.09, e₂₂ = −0.54, e₃₁ = 0.40 and e₃₃ = 0.26 C/m². Strain coefficients, for a free crystal, as calculated but too unsure to count: d₁₅ = −2.0, d₂₂ = −20.1, d₃₁ = 3.0 and d₃₃ = 11.1 pC/N.", "Elastic constants, with the atoms free and no field: C₁₁ = 59.0, C₁₂ = 31.7, C₁₃ = 11.2, C₃₃ = 17.8, C₄₄ = 14.8 and C₁₄ = 3.0 GPa.", "The longitudinal e is largest in size along (x, y, z) = (0.00, −0.95, 0.31), at +0.64 C/m². Of that, −0.15 comes from the electrons with the atoms held, and +0.79 from the atoms' shifts, to which the vibration at 39 cm⁻¹ (71% F and 28% Sn, by kinetic energy) gives +0.40.", "A plate's most nearly longitudinal thickness vibration has a coupling k² of up to 5.7%, with the plate's normal along c. Along it, the stiffness against stretching is 18 GPa. A shear thickness vibration's k² is too unsure to count as a result, since a small error in the forces would change it by more than a quarter.", "A clamped film's transverse coefficient e₃₁,f is too unsure to count as a result, since a small error in the forces would change it by more than a quarter.", "The strain coefficients d are too unsure to count one by one, since together they would change by more than a quarter with C₁₁, C₂₂, … C₆₆ each 1 GPa stiffer and the vibrations stiffer by their likely error. Most of that change comes from the vibrations, the lowest of which is at 29 cm⁻¹. So stiffened, the largest longitudinal d would be 12.0 pC/N and the largest shear coefficient would be 22.8 pC/N. A plate's largest voltage coefficient g is less sensitive, and is 157 mV m/N in size, with the field along c. The hydrostatic coefficient, which is the polarisation that an equal pressure on all sides gives, is less sensitive, and is 17.1 pC/N in size. For a field along the polar axis, in whichever sense gives the larger result, the least of the three principal strain coefficients is 3.0 pC/N, so the crystal swells in every direction.", "Those oversensitive figures came out as follows: the shear k² 4.0%, e₃₁,f 0.82 C/m², e₃₁,f²/ε 2.3 GPa, the largest longitudinal d 20.1 pC/N and the largest shear coefficient 40.3 pC/N.", "The lowest vibration at Γ, at 29 cm⁻¹, is too near zero to tell whether the crystal would distort.", "The remaining notes are on the crystal's structure and ground state.", "The crystal's relaxation began in space group P3 with 9 atoms in the primitive cell, and ended within 0.03 Å of the higher symmetry of space group P3m1."]}, "run_times": {"this_property": ["r²SCAN+rVV10 finite-difference Γ-point phonons with their ground state (9 atoms, 80 k-points): 71 s on 16 vCPUs (Intel Xeon).", "r²SCAN DFPT permittivity and Born charges with their ground state (9 atoms, 80 k-points, further k-points of its own for the field's response): 15 s on 16 vCPUs (Intel Xeon).", "r²SCAN+rVV10 single point with Berry-phase polarisation, 5 runs (9 atoms, 5×5×5 k-mesh): 18 to 36 s each on 4 vCPUs (Intel Xeon), summing to 2.4 min.", "Together these used 33 vCPU-minutes."]}}